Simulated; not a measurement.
{"series": "Loss of an alkene from NEt2 in M(NEt2)4, in the gas", "what_changes": "the central atom, M", "about": "These values are gathered from the members' own records, and the series may have further members that aren't given here. A pair of members is compared in the methods that have both. The methods disagree on it if two put it in opposite orders, each by more than any stated margin, and it's otherwise too close to tell if one is within that margin. Signs are counted likewise. A percentage is null where the mean size is within the margin. Agreement between methods doesn't show that they're right.", "quantities": [{"quantity": "the reaction's enthalpy at 298 K, in kJ/mol", "methods_and_checks": ["Single points, in Gaussian bases, on PBE0-D3(BJ) structures, with shared vibrational and spin–orbit terms. CCSD(T) is in a triple-zeta basis, with MP2's correction to quadruple zeta. A member may never have been made. The check that follows covers only the members that are marked as within it. On 16 measured enthalpies of reductive elimination (of H2, CH4, SiH4 or a halogen, mostly from groups 13 and 14), ωB97M-V is off by a mean of 11 kJ/mol (3.7%), and passes the marks that were set beforehand."], "members": [{"member": "Ti(NEt2)4", "ωB97M-V": 70.2, "PBE0-D3(BJ)": 83.0, "r²SCAN-D4": 72.8, "ωB97M(2)": 72.6}, {"member": "Zr(NEt2)4", "ωB97M-V": 72.6, "PBE0-D3(BJ)": 87.8, "r²SCAN-D4": 75.2, "ωB97M(2)": 75.6}, {"member": "Hf(NEt2)4", "ωB97M-V": 72.3, "PBE0-D3(BJ)": 86.5, "r²SCAN-D4": 74.7, "ωB97M(2)": 75.7}, {"member": "V(NEt2)4", "ωB97M-V": 76.1, "PBE0-D3(BJ)": 88.9, "r²SCAN-D4": 80.5, "ωB97M(2)": 79.9}, {"member": "Mo(NEt2)4", "ωB97M-V": 80.7, "PBE0-D3(BJ)": 94.0, "r²SCAN-D4": 84.1, "ωB97M(2)": 84.2}, {"member": "Si(NEt2)4", "ωB97M-V": 75.4, "PBE0-D3(BJ)": 82.6, "r²SCAN-D4": 75.9, "ωB97M(2)": 75.8}, {"member": "Ge(NEt2)4", "ωB97M-V": 74.3, "PBE0-D3(BJ)": 84.5, "r²SCAN-D4": 74.5, "ωB97M(2)": 73.7}, {"member": "Sn(NEt2)4", "ωB97M-V": 75.7, "PBE0-D3(BJ)": 84.9, "r²SCAN-D4": 76.1, "ωB97M(2)": 74.8}, {"member": "Pb(NEt2)4", "ωB97M-V": 78.3, "PBE0-D3(BJ)": 90.0, "r²SCAN-D4": 80.7, "ωB97M(2)": 80.6}], "agreement": {"margin": 4.0, "all methods": {"on_each_member's_sign": {"agree": 9, "disagree": 0}, "on_each_pair's_order": {"agree": 8, "disagree": 0, "too_close_to_tell": 28}}, "PBE0-D3(BJ) against ωB97M-V": {"on_each_member's_sign": {"agree": 9, "disagree": 0}, "on_each_pair's_order": {"agree": 9, "disagree": 0, "too_close_to_tell": 27}, "mean_difference": 11.8, "mean_absolute_difference_as_percent_of_the_mean_size": 15.8, "mean_absolute_difference_in_changes_between_members_as_percent_of_their_mean_size": null}, "r²SCAN-D4 against ωB97M-V": {"on_each_member's_sign": {"agree": 9, "disagree": 0}, "on_each_pair's_order": {"agree": 10, "disagree": 0, "too_close_to_tell": 26}, "mean_difference": 2.1, "mean_absolute_difference_as_percent_of_the_mean_size": 2.8, "mean_absolute_difference_in_changes_between_members_as_percent_of_their_mean_size": null}, "ωB97M(2) against ωB97M-V": {"on_each_member's_sign": {"agree": 9, "disagree": 0}, "on_each_pair's_order": {"agree": 11, "disagree": 0, "too_close_to_tell": 25}, "mean_difference": 1.92, "mean_absolute_difference_as_percent_of_the_mean_size": 3.0, "mean_absolute_difference_in_changes_between_members_as_percent_of_their_mean_size": null}}}, {"quantity": "the saddle point's enthalpy over the separate reactants at 298 K, in kJ/mol", "methods_and_checks": ["Single points, in Gaussian bases, on PBE0-D3(BJ) structures, with shared vibrational and spin–orbit terms. CCSD(T) is in a triple-zeta basis, with MP2's correction to quadruple zeta. A member may never have been made. The check that follows covers only the members that are marked as within it. A check on 9 measured activation energies (of β-hydride elimination from alkyls of B, Al and Ga, and of the decay of SiH4, Si2H6 and GeH4) missed its marks, as only 5 gave a saddle in PBE0. With ωB97M-V added for such saddles, 9 of the same cases give one, and ωB97M-V is off by a mean of 10 kJ/mol (6.3%), and most on Si2H6, whose saddle lies under its products. Its changes between like molecules are 83% off, and too few are clear for a verdict."], "members": [{"member": "Ti(NEt2)4", "ωB97M-V": 261.6, "PBE0-D3(BJ)": 254.5, "r²SCAN-D4": 249.1, "ωB97M(2)": 260.5}, {"member": "Zr(NEt2)4", "ωB97M-V": 259.9, "PBE0-D3(BJ)": 254.0, "r²SCAN-D4": 249.3, "ωB97M(2)": 262.1}, {"member": "Hf(NEt2)4", "ωB97M-V": 263.8, "PBE0-D3(BJ)": 258.3, "r²SCAN-D4": 253.0, "ωB97M(2)": 265.6}, {"member": "V(NEt2)4", "ωB97M-V": 265.9, "PBE0-D3(BJ)": 256.7, "r²SCAN-D4": 247.7, "ωB97M(2)": 263.8}, {"member": "Mo(NEt2)4", "ωB97M-V": 275.1, "PBE0-D3(BJ)": 268.7, "r²SCAN-D4": 260.1, "ωB97M(2)": 276.1}, {"member": "Si(NEt2)4", "ωB97M-V": 286.9, "PBE0-D3(BJ)": 284.0, "r²SCAN-D4": 279.9, "ωB97M(2)": 288.4}, {"member": "Ge(NEt2)4", "ωB97M-V": 268.7, "PBE0-D3(BJ)": 263.5, "r²SCAN-D4": 258.6, "ωB97M(2)": 270.0}, {"member": "Sn(NEt2)4", "ωB97M-V": 262.2, "PBE0-D3(BJ)": 252.0, "r²SCAN-D4": 245.9, "ωB97M(2)": 262.2}, {"member": "Pb(NEt2)4", "ωB97M-V": 245.5, "PBE0-D3(BJ)": 219.5, "r²SCAN-D4": 201.0, "ωB97M(2)": 239.1}], "agreement": {"margin": 4.0, "all methods": {"on_each_member's_sign": {"agree": 9, "disagree": 0}, "on_each_pair's_order": {"agree": 24, "disagree": 0, "too_close_to_tell": 12}}, "PBE0-D3(BJ) against ωB97M-V": {"on_each_member's_sign": {"agree": 9, "disagree": 0}, "on_each_pair's_order": {"agree": 25, "disagree": 0, "too_close_to_tell": 11}, "mean_difference": -8.71, "mean_absolute_difference_as_percent_of_the_mean_size": 3.3, "mean_absolute_difference_in_changes_between_members_as_percent_of_their_mean_size": 50.6}, "r²SCAN-D4 against ωB97M-V": {"on_each_member's_sign": {"agree": 9, "disagree": 0}, "on_each_pair's_order": {"agree": 24, "disagree": 0, "too_close_to_tell": 12}, "mean_difference": -16.1, "mean_absolute_difference_as_percent_of_the_mean_size": 6.1, "mean_absolute_difference_in_changes_between_members_as_percent_of_their_mean_size": 82.9}, "ωB97M(2) against ωB97M-V": {"on_each_member's_sign": {"agree": 9, "disagree": 0}, "on_each_pair's_order": {"agree": 25, "disagree": 0, "too_close_to_tell": 11}, "mean_difference": -0.2, "mean_absolute_difference_as_percent_of_the_mean_size": 0.7, "mean_absolute_difference_in_changes_between_members_as_percent_of_their_mean_size": 23.0}}}]}